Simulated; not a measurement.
{"formula": "Sr3Rh4As4", "space_group": "I-43m", "property": "relaxed structure and formation energy", "method": {"name": "r²SCAN", "program": "dft", "known_error": "On compounds other than oxides and halides in our tests, it missed measured formation enthalpies by 0.06 eV per atom and volumes by 1.6% on average. Its competing phases and elements may have used any of our builds. Put on one zero, their energies agreed within 0.13 meV per atom in nine of ten, but about one magnetic run in fifty ended in another state."}, "notes": ["A learned potential took the relaxation's first steps, and DFT finished it. No distortion of lower symmetry was looked for, except any that an order of spins or orbitals brings, so the crystal may be unstable against one.", "The hull is built from a list of measured and predicted phases of these elements, in the same method. Most of those were relaxed by a learned potential and then loosely by DFT, which in a few left the potential's cell as it was.", "In our tests the cohesive energies of 22 transition metals missed by 0.4 eV per atom on average, and a compound carries its elements' errors in proportion.", "The states at the Fermi level are averaged over about 0.1 eV.", "The formation energy is relative to fcc Sr (ferromagnetic in r²SCAN, unlike the real metal; the moments lower that metal by about 8 meV per Sr atom), fcc Rh and black As (not its usual form).", "Our list of phases has no other structure of this formula, so none was compared."], "structure": {"cell": {"a": 7.72}, "sites": [["Sr", "6b", 0, 0.5, 0.5], ["Rh", "8c", 0.142, 0.142, 0.142], ["As", "8c", 0.3193, 0.3193, 0.3193]], "relaxed_in": "r²SCAN", "before_relaxation": {"source": "a calculated one from the Alexandria database", "space_group": "I-43m", "cell": {"a": 7.78}, "sites": [["Sr", "6b", 0, 0.5, 0.5], ["Rh", "8c", 0.1413, 0.1413, 0.1413], ["As", "8c", 0.3188, 0.3188, 0.3188]]}}, "values": {"formation_energy_eV_per_atom": -0.868, "energy_above_hull_meV_per_atom": 80, "cohesive_energy_eV_per_atom": 4.38, "band_gap_eV": 0.0, "states_at_fermi_level_per_eV_per_atom": 0.84, "unenhanced_sommerfeld_coefficient_mJ_per_K2_per_mol_of_atoms": 1.97, "density_g_per_cm3": 7.03, "volume_Å3_per_atom": 20.91, "magnetic_order": "none", "dimensions_of_bonding": 3, "is_polar": false, "nearest_neighbours_Å": {"Rh–As": 2.37, "Sr–As": 3.16}, "neighbours": {"Sr": "8 As (4 at 3.16 and 4 at 3.75 Å) and 4 Rh at 3.17 Å [SrAs₈ triangular dodecahedron]", "Rh": "4 As (1 at 2.37 and 3 at 2.53 Å) and 3 Rh at 3.10 Å [RhAs₄ tetrahedron, angles 103 to 116°]", "As": "4 Rh (1 at 2.37 and 3 at 2.53 Å) and 6 Sr (3 at 3.16 and 3 at 3.75 Å)"}, "shortest_distances_of_other_pairs_Å": {"Sr–Sr": 3.86}, "lowest_mixture_of_other_formulas": [{"formula": "SrRhAs", "space_group": "P2_13", "share_of_atoms": 0.545, "formation_energy_eV_per_atom": -0.998, "structure_is_from": "OQMD"}, {"formula": "SrRh2As2", "space_group": "I4/mmm", "share_of_atoms": 0.455, "formation_energy_eV_per_atom": -0.89, "structure_is_from": "the Materials Project"}], "energy_above_that_mixture_meV_per_atom": 80}, "notes_on_the_results": {"notes": ["Through its 8 As, Sr shares faces with 4 Sr and 4 Rh, edges with 8 Sr and 4 Rh, and corners with 8 Sr and 12 Rh. Through its 4 As, Rh shares faces with 3 Sr, edges with 3 Sr and 3 Rh, and corners with 9 Sr and 6 Rh (Rh–As–Rh 135°).", "No lower state came from starting with parallel or opposed spins. The first, coarse run had moments, which died in the relaxation."]}, "run_times": {"relaxation_and_ground_state": ["The learned potential PET-MAD, first guess at the structure, which DFT may not use (11 atoms): 15 s on 4 vCPUs (AMD EPYC).", "r²SCAN single point, 6 runs (11 atoms): from 11 s (6×6×6 k-mesh, light settings) to 23 s (6×6×6 k-mesh, spin-polarised, light settings) on 4 vCPUs (Intel Xeon), summing to 1.9 min.", "r²SCAN single point, 5 runs (spin-polarised, light settings): from 14 s to 48 s (both of those: 22 atoms, 108 k-points) on 16 vCPUs (Intel Xeon), summing to 2.2 min.", "r²SCAN relaxation, 2 runs (11 atoms, 6×6×6 k-mesh, spin-polarised, 7 steps): 29 to 31 s each on 16 vCPUs (Intel Xeon).", "r²SCAN single point with band energies (11 atoms, 6×6×6 k-mesh, bands at 50 k-points): 32 s on 4 vCPUs (Intel Xeon).", "Together these used 63 vCPU-minutes."]}}